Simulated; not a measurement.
{"formula": "Ba2In2O5", "space_group": "C2/m", "property": "large polarons", "method": {"name": "r²SCAN, by Fröhlich's model and Feynman's solution of it, from the band masses, the Born charges and the vibrations at Γ", "program": "dft", "known_error": "In our tests on six simple semiconductors and halides, the electrons' coupling lay within 20% of the value that follows from measurements in five (listed by Devreese, arXiv:cond-mat/0004497) and was half of it in CuCl (whose measured phonon we took from memory), and holes, edges of d or f bands and compounds of Pb, Bi or Po weren't tested."}, "notes": ["Spin–orbit coupling is left out. Where an edge is made of the levels of In, other than s levels, it can change that carrier's mass severalfold, and the other values change with the mass.", "Masses are in electron masses, at the polar phonons' energy from each band edge, and α is the Fröhlich coupling. The model leaves out short-range forces, which can trap a carrier whatever its α.", "Here k is in the reciprocal vectors of the cell that is given.", "The remaining notes are on the crystal's structure and ground state.", "The gap of an oxide of Zn, Cd, In or tetravalent Sn in r²SCAN is often half the real one."], "caution": "The crystal's structure or ground state is in some doubt; see the notes after the results.", "structure": {"cell": {"a": 11.829, "b": 4.347, "c": 6.357, "beta": 108.98}, "sites": [["Ba", "4i", 0.3905, 0, 0.6743], ["In", "4i", 0.1463, 0, 0.8779], ["O", "2a", 0, 0, 0], ["O", "4i", 0.1527, 0, 0.561], ["O", "4i", 0.3348, 0, 0.0669]], "relaxed_in": "r²SCAN", "starting_structure": "a calculated one from the Alexandria database"}, "values": {"electron_frohlich_coupling": 1.74, "electron_polaron_binding_meV": 89, "electron_polaron_mass_m_e": 0.46, "hole_frohlich_coupling": null, "hole_polaron_binding_meV": null, "hole_polaron_mass_m_e": null, "mean_longitudinal_polar_phonon_meV": 50}, "ground_state": {"method": "r²SCAN", "program": "dft", "energy_above_hull_meV_per_atom": 65, "magnetic_order": "none"}, "notes_on_the_results": {"notes": ["ε∞ is 4.08 and ε₀ is 15.1, and 1/ε∞ − 1/ε₀, as a mean over directions, is 0.178. The longitudinal polar modes that screen most lie between 28 and 76 meV.", "Electrons, at Γ: the conductivity mass is 0.33, and α uses ⟨√m⟩² = 0.33. Summed over the polar modes, α is 1.74, and with a mean phonon of 50 meV the length √(ħ/2mω) is 15.1 Å. The polaron is bound by 89.1 meV, and its mass is 0.46.", "Holes, at the zone-boundary point k = (0.5, 0.5, 0): the conductivity mass is 1.5, and α uses ⟨√m⟩² = 2.5. Summed over the polar modes, α is 4.84, and with a mean phonon of 49 meV the length √(ħ/2mω) is 5.5 Å. The polaron is bound by 257 meV, and its mass is 16. With the band's anisotropy, the coupling is taken to add to the polaron's mass as α = 6.64 would in a round band. By direction and band, the masses run from about 0.66 to 17 or more, so one mass stands for them only roughly. The polaron's mass is unsure, since at so strong a coupling it rises steeply with any error in α, and the carrier may trap itself. None of these numbers for the holes counts as a value, since in r²SCAN another valley at a point near k = (0.2, 0.34, −0.49), or a flat stretch of the band, lies within 0.05 eV of their edge, and the model leaves that out.", "The remaining notes are on the crystal's structure and ground state.", "Another structure of this formula, one from the Materials Project in space group Ima2, lies 63 meV per atom below the crystal."]}, "run_times": {"this_property": ["r²SCAN DFPT Γ-point phonons, permittivity and Born charges with their ground state (9 atoms, 100 k-points, further k-points of its own for the field's response): 41 s on 16 vCPUs (Intel Xeon).", "r²SCAN single point with band energies, 4 runs (9 atoms, 72 k-points): from 13 s (bands at 29 k-points) to 22 s (bands at 105 k-points) on 4 vCPUs (Intel Xeon), summing to 73 s.", "r²SCAN single point with band energies (9 atoms, 72 k-points, bands at 189 k-points): 7 s on 16 vCPUs (Intel Xeon).", "Together these used 18 vCPU-minutes."]}}